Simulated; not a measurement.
{"property": "core-level binding energies and their shifts (XPS)", "surface": "Ge(100)-(2×1), with one OH and one H on each dimer, and every OH on the same side of the row", "species": "What this step leaves on the surface.", "step": "First ligand exchange, on Ge(100)-(2×1), with one OH and one H on each dimer, and every OH on the same side of the row: SiH₃(NiPr₂) binds at O–H and loses NiPr₂ as HNiPr₂", "equation": "O–H* + SiH₃(NiPr₂) → O–SiH₃* + HNiPr₂", "notation": "A star marks what is bound to the surface. NiPr₂ is diisopropylamido.", "molecules": ["SiH₃(NiPr₂), (diisopropylamino)silane (DIPAS)", "HNiPr₂, diisopropylamine"], "structure_from": "r²SCAN+rVV10 in our DFT code relaxed it, after a search with a learned potential. In that functional the step's energy is -0.77 eV, where a negative one is downhill. That doesn't show that the step occurs, and the product may have lower forms.", "series": ["Core levels after a step on several surfaces: SiH₃(NiPr₂) binds at X–H and loses NiPr₂ as HNiPr₂, changing the surface"], "slab": "The slab was cut from the bulk crystal, with 7 atomic layers and an H-capped back. The lowest 2 layers and their H are held. The best arrangements from annealing with the learned potential PET-MAD-S were at most 0.01 eV lower in DFT. Here its cell has 56 Ge, 4 O, 26 H and Si in all, on 1.28 nm², which makes 0.78 of the added species per nm².", "definition": "A binding energy is the energy that takes one electron out of that atom's core shell, with the other electrons relaxed and the nuclei held, as in the main line of an X-ray photoelectron spectrum (XPS). It counts from the clean face's vacuum level, with the substrate's own lines held where they are on the clean face, as spectra are aligned in practice. A measured spectrum counts from the sample's Fermi level, and so lies several eV lower, so it's the distances between the lines here, the substrate's included, that compare with one. A shift is this line less the other, so that a positive one is a higher binding energy. Its initial-state part is the change in the depth of the shell's Kohn–Sham level without a hole, and its final-state part is the rest, which is negative where the hole is better screened. Satellites, multiplets and vibrations are left out.", "method": "Plane-wave PAW DFT in VASP 6.6.1, in r²SCAN, HSE06 and PBEsol, all on that one structure, with a cutoff of 450 eV, real-space projectors, Gaussian smearing of 0.05 eV, a shifted 2×2 mesh, and the Coulomb kernel cut off across the vacuum. The PAW files are Ge_d, O, H and Si_GW. Each energy is the difference of two self-consistent total energies, with and without the hole (ΔSCF). The hole is spherical and has no spin, and the rest of the core is frozen. The runs have no spin. The electron leaves the slab. Our own classical correction turns the thin slab, with a hole in every cell, into a thick solid with one hole. It treats the hole as a charge in a layered dielectric (after Komsa and Pasquarello, Phys. Rev. Lett. 110, 095505, 2013), whose permittivity is the slab's own answer to a field in r²SCAN. With a hole the bands' fillings are held, with few or no empty bands, so VASP's warnings of too few bands and of their order are expected. The energy is minimised until a step gains under 3 meV, or for at most 16 steps (twice, if those still gain over 30), in PBEsol from the ground state's orbitals, and then in each other functional from the last one's. That aims at the state which grows out of the ground state, though where the hole pulls an empty level down, electrons can drift into it. Ge's 3d shell is in the valence, so a hole in its 3p shell stands in for one in 3d. HSE06 took one point of that mesh, plus r²SCAN's change from there to the whole mesh. Charges are Bader's, from critic2, and count the hole's own. They're only a rough guide to a shift, since a hole makes its atom's basin swell, and the border between two atoms of one element moves easily. So a species' gain of Bader electrons overstates what the hole draws from the slab, most of all where its atom is bonded to the surface. A bond here is a distance within about 0.4 Å of the sum of two covalent radii. For H that is 0.3 Å, so a line's fragment may be named without an H that bridges to the surface.", "scale": "The calculation gives only differences, so each functional is made to match one measured line of each element, which no shift depends on: Si 2p3/2 at 107.1 eV in SiH4 gas (our estimate from the 107.3 eV that Ozaki et al., 2016 give for Si 2p, which we take for the doublet's centre); O 1s at 539.9 eV in H2O gas (as given by Ozaki et al., 2016); Ge 3d5/2 at 36.85 eV in GeH4 gas (our estimate from the unresolved doublet's 36.9 eV in Perry and Jolly, 1973, on a later calibration).", "known_errors": "Our lab check was on bare and ended faces of Si, Ge, diamond and SiC, small organic molecules on Si and Ge, and bare III–V faces. r²SCAN missed 31 measured shifts between two lines of one element in one sample by 0.12 eV on average, or 25% of their mean size (HSE06 by 0.12 eV and PBEsol by 0.14 eV), and by 0.6 at most, and had the right sign in 24 of the 25 of 0.2 eV or more. It missed 6 distances between lines of unlike elements by 0.17 eV on average, or 0.06% (HSE06 by 0.16 eV and PBEsol by 0.24 eV), and by 0.3 at most. In a change of those from one species or surface to another it missed by 0.23 eV, or 25% of the changes' mean size. That met our own marks. It had no case like this one, with such a species on this sort of substrate, so these values' errors may be larger. On the molecules by which we chose the PAW files, r²SCAN's shifts differed on average from those of all-electron PySCF, whose whole core relaxes, by 0.18 eV for Si (7%; 6 molecules; 0.11 eV in the final-state part alone), 0.03 eV for O (2%; 8 molecules; 0.05 eV in the final-state part alone) and 0.04 eV for Ge (1%; 5 molecules; 0.10 eV in the final-state part alone). In tests on a few insulators and semiconductors, a line moved by 0.03 eV on average and 0.16 at most with the holes twice as far apart, at the same coverage (21 holes, in PBEsol); by 0.03 eV on average and 0.10 at most with a thicker slab (9 holes, in PBEsol); by 0.01 eV on average and 0.08 at most with a finer k-mesh (15 holes, in PBEsol); by 0.03 eV on average and 0.13 at most with a cutoff of 600 eV and exact projectors (9 holes, in r²SCAN). No shift of a surface species from a free molecule was checked against measurements, and such a one also has the error of the face's vacuum level. The lines are for this coverage, and include the field of the species in the other cells. In three PBEsol tests outside metals, a quarter of the coverage moved a line by 0.14 to 0.37 eV, or 14 to 27% of the species' change to the vacuum level. A line also depends on its structure: bonds 0.02 Å shorter moved one molecule's Hf 4f by 0.22 eV.", "substrate": {"about": "Its own lines are of a hole on one atom near the clean slab's middle, which is only 6 Å under its outermost atoms, moved by their initial-state shifts to the mean of that element's atoms there.", "binding_energy_eV": {"Ge 3d5/2": {"r²SCAN": 33.84, "HSE06": 33.95, "PBEsol": 33.87}}, "standard_deviation_of_those_atoms'_levels_in_r²SCAN_eV": {"Ge": 0.11}, "electronic_permittivity_in_the_slab's_middle_in_r²SCAN": 13.8, "change_of_the_vacuum_level_from_the_clean_face's_in_r²SCAN_eV": 0.09}, "lines": [{"line": "Si 2p3/2", "atom": "Si1", "which_is": "Si in SiH3, bonded to 3 H, and to O of the surface", "atoms_like_it_with_itself": 1, "bond_lengths_ang": {"H": [1.48, 1.49, 1.49], "surface O": [1.64]}, "height_over_the_clean_face's_outermost_heavy_atom_ang": 0.4, "binding_energy_eV": {"r²SCAN": 105.66, "HSE06": 105.7, "PBEsol": 105.54}, "shifts": [{"from": "free SiH3(NiPr2)'s Si bonded to 3 H and N", "eV": {"r²SCAN": -0.75, "HSE06": -0.74, "PBEsol": -0.84}, "initial-state_part_in_r²SCAN_eV": 0.67, "final-state_part_in_r²SCAN_eV": -1.42}], "in_r²SCAN": {"bader_charge_without_and_with_the_hole_e": [2.78, 2.15], "species'_gain_of_bader_electrons_with_the_hole": 0.33, "correction_for_the_hole's_images_already_included_eV": 2.63}}, {"line": "O 1s", "atom": "O2", "which_is": "surface O bonded to Ge, and to Si of the species", "atoms_like_it_with_itself": 1, "bond_lengths_ang": {"Ge": [1.8], "species Si": [1.64]}, "height_over_the_clean_face's_outermost_heavy_atom_ang": 0.0, "binding_energy_eV": {"r²SCAN": 535.57, "HSE06": 535.53, "PBEsol": 535.6}, "in_r²SCAN": {"bader_charge_without_and_with_the_hole_e": [-1.45, -0.86], "correction_for_the_hole's_images_already_included_eV": 2.46}}], "agreement_of_the_functionals": {"shifts_whose_sign_they_agree_on": 1, "shifts_whose_sign_they_disagree_on": 0, "their_mean_span": "0.10 eV, or 13% of the shifts' mean size"}, "clean_face's_top_atoms'_binding_energies_in_r²SCAN_eV": ["O bonded to H and Ge, 0.0 Å deep: 536.06"], "structure": {"about": "In Å, with z along the outward normal. The atoms with lines are numbered, and the rest of the species and the slab's nearest atoms follow.", "cell_ang": [[11.313, 0.0, 0.0], [0.0, 11.313, 0.0], [0.0, 0.0, 23.0]], "atoms": ["Si1 0.00 0.00 0.00", "O2 1.20 -1.04 -0.40", "H -1.26 -0.35 -0.72", "H 0.39 1.38 -0.40", "H -0.22 -0.05 1.46", "Ge 1.58 -1.47 -2.11", "H -2.09 2.18 -0.59", "H 3.55 1.40 0.09", "Ge -2.40 2.49 -2.07", "Ge -0.37 -2.37 -3.32", "O -1.82 -3.73 -0.44", "Ge -3.34 0.61 -3.32", "Ge 3.33 -3.24 -2.08", "Ge 2.46 0.46 -3.33", "H 3.68 -3.57 -0.62", "H 0.83 -6.39 -0.61"]}, "run_times": ["the ground state of a slab in VASP, in PBEsol and then r²SCAN, with its answer to a field (87 atoms): 831 s on 16 vCPUs (Intel Xeon).", "the ground state of a slab in VASP, in PBEsol and then r²SCAN and then HSE06 (87 atoms): 2,095 s on 16 vCPUs (Intel Xeon).", "a core hole of a slab in VASP, in PBEsol and then r²SCAN, 2 runs (87 atoms): 430 to 704 s each on 16 vCPUs (AMD EPYC, Intel Xeon).", "a core hole of a slab in VASP, in PBEsol and then r²SCAN and then HSE06, 2 runs (87 atoms): 1,600 to 1,735 s each on 16 vCPUs (Intel Xeon)."]}